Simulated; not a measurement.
{"formula": "Nb2Co2AlSb", "space_group": "I-42d", "property": "Raman spectrum", "method": {"name": "harmonic modes at Γ, from force constants, Born charges and Raman tensors by perturbation theory in r²SCAN, with Placzek's formula for a powder's areas at 532 nm and 300 K, off resonance", "program": "The DFT code, with our own scripts for the modes, their symmetries and their areas", "known_error": "In our tests on 40 insulators, half of 110 measured Raman lines were met within 1.4%, and nine in ten within 7%; the line of largest area was the one that is measured strongest in 8 of 10 crystals (whose spectra we took from memory), and no efficiency was set against a measured one."}, "notes": ["Strongest means of largest area. Widths aren't calculated, and a narrow line may stand taller.", "Only a few kinds of bond are examined in naming a mode's motion, so it may also stretch others.", "Polar modes are given at their transverse frequencies, with only the Raman area that is scattered within about 15 cm⁻¹ of those. Their longitudinal and oblique waves scatter at other frequencies, and are left out of the lines, the total and the shares.", "Stability away from Γ wasn't calculated.", "The values leave out spin–orbit coupling.", "The remaining notes are on the crystal's structure and ground state.", "r²SCAN puts the magnetic metals Cr, Fe and Co too low in energy beside many of their compounds, so one that has been made can seem unstable, most of all where that element is among its competing phases.", "In an intermetallic compound, boride, carbide or silicide of a transition metal, the gap in r²SCAN can be too wide as well as too narrow."], "caution": "Some of these results are doubtful; see the notes after them.", "structure": {"cell": {"a": 5.827, "c": 11.654}, "sites": [["Nb", "8c", 0, 0, 0.2434], ["Co", "8d", 0.2448, 0.25, 0.125], ["Al", "4a", 0, 0, 0], ["Sb", "4b", 0, 0, 0.5]], "relaxed_in": "r²SCAN", "starting_structure": "a calculated one from the Open Quantum Materials Database"}, "values": {"lines_allowed_by_symmetry": 20, "strongest_line_cm-1": 248, "strongest_line_percent_of_area": 39, "strongest_line_efficiency_1e-9_per_cm_per_sr": 7700, "total_efficiency_1e-9_per_cm_per_sr": 20000, "lines": [{"frequency_cm-1": 113, "symmetry": "B1", "area_percent_of_strongest": "<1", "kinetic_energy_and_motion": "Sb 52%, Nb 42%"}, {"frequency_cm-1": 113, "symmetry": "E", "area_percent_of_strongest": "<1", "kinetic_energy_and_motion": "Sb 58%, Nb 35%"}, {"frequency_cm-1": 125, "symmetry": "E", "area_percent_of_strongest": 1, "kinetic_energy_and_motion": "Nb 56%, Sb 32%"}, {"frequency_cm-1": 148, "symmetry": "E", "area_percent_of_strongest": 5, "kinetic_energy_and_motion": "Nb 76%, Al 17%"}, {"frequency_cm-1": 178, "symmetry": "B2", "area_percent_of_strongest": 15, "kinetic_energy_and_motion": "Sb 65%, Nb 21%"}, {"frequency_cm-1": 202, "symmetry": "A1", "area_percent_of_strongest": 37, "kinetic_energy_and_motion": "Nb 96%"}, {"frequency_cm-1": 204, "symmetry": "E", "area_percent_of_strongest": "<1", "kinetic_energy_and_motion": "Co 78%, Nb 18%"}, {"frequency_cm-1": 206, "symmetry": "B1", "area_percent_of_strongest": "<1", "kinetic_energy_and_motion": "Nb 40%, Sb 38%"}, {"frequency_cm-1": 214, "symmetry": "E", "area_percent_of_strongest": "<1", "kinetic_energy_and_motion": "Co 78%, Nb 21%"}, {"frequency_cm-1": 240, "symmetry": "A1", "area_percent_of_strongest": "<1", "kinetic_energy_and_motion": "Co 96%"}, {"frequency_cm-1": 248, "symmetry": "E", "area_percent_of_strongest": 100, "kinetic_energy_and_motion": "Nb 62%, Sb 23%"}, {"frequency_cm-1": 249, "symmetry": "B2", "area_percent_of_strongest": 31, "kinetic_energy_and_motion": "Co 70%, Nb 29%"}, {"frequency_cm-1": 259, "symmetry": "E", "area_percent_of_strongest": 25, "kinetic_energy_and_motion": "Co 53%, Nb 27%, Sb 21%; stretches Co–Sb"}, {"frequency_cm-1": 270, "symmetry": "E", "area_percent_of_strongest": 5, "kinetic_energy_and_motion": "Co 36%, Nb 33%, Sb 30%; stretches Co–Sb"}, {"frequency_cm-1": 271, "symmetry": "B1", "area_percent_of_strongest": 1, "kinetic_energy_and_motion": "Co 87%; stretches Co–Sb"}, {"frequency_cm-1": 280, "symmetry": "B2", "area_percent_of_strongest": 4, "kinetic_energy_and_motion": "Co 88%; stretches Co–Sb"}, {"frequency_cm-1": 325, "symmetry": "E", "area_percent_of_strongest": 6, "kinetic_energy_and_motion": "Al 82%"}, {"frequency_cm-1": 333, "symmetry": "E", "area_percent_of_strongest": 13, "kinetic_energy_and_motion": "Al 78%, Nb 18%"}, {"frequency_cm-1": 340, "symmetry": "B2", "area_percent_of_strongest": 10, "kinetic_energy_and_motion": "Al 90%"}, {"frequency_cm-1": 358, "symmetry": "B1", "area_percent_of_strongest": "<1", "kinetic_energy_and_motion": "Al 82%, Nb 15%"}], "optical_modes_by_where_symmetry_allows_them": {"Raman": "2A1 + 4B1", "Raman and infrared": "4B2 + 10E", "neither Raman nor infrared": "3A2"}, "mean_electronic_permittivity": 22.19}, "ground_state": {"method": "r²SCAN", "program": "dft", "energy_above_hull_meV_per_atom": 40, "magnetic_order": "none"}, "notes_on_the_results": {"notes": ["A spectrum might not resolve the strongest and the line at 248.7 cm⁻¹. As one line, they would have an efficiency of 10115 × 10⁻⁹ per cm and steradian, but only vibrations that symmetry makes equal count as one line here.", "With a least direct gap of only 0.84 eV in r²SCAN, the Raman strengths are rough, and in our test a gap of 1.2 eV gave ZnO the wrong strongest line. They grow fast as a gap narrows, so any error in the gap shows in them, and a laser of 2.33 eV that is near the real gap, or above it, gives other strengths, by resonance."]}, "run_times": {"this_property": ["r²SCAN DFPT Γ-point phonons, permittivity and Born charges with their ground state (12 atoms, 147 k-points, further k-points of its own for the field's response): 51 s on 16 vCPUs (AMD EPYC).", "r²SCAN DFPT Raman tensors and χ⁽²⁾ with their ground state (12 atoms, 4×4×4 k-mesh, 9×9×9 k-mesh for the density and further k-points of its own for the field's response): 5.4 min on 16 vCPUs (Intel Xeon).", "Together these used 99 vCPU-minutes."]}}